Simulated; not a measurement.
{"formula": "ZrTe4", "space_group": "P4/mcc", "property": "phonon-limited electrical resistivity", "method": {"name": "Harmonic phonons and their coupling to the electrons by linear response in r²SCAN, without spin–orbit coupling, and then the Boltzmann equation, whose result our own script scales to the converged plasma energy", "program": "dft", "known_error": "In our tests it gave 0.35 to 1.6 times the measured resistivities of 37 compounds, and typically 0.85 times."}, "notes": ["The mesh of phonons stands for a supercell 12 Å wide. The electrons' smearing of 0.4 eV, with which the phonons were calculated, can hide a weak charge-density wave. For the sums over the Fermi surface, the phonons and their coupling were interpolated onto a much denser mesh.", "The resistivity that is given without an axis is the inverse of the conductivity's mean over directions, the mean free path is a mean too, and the plasma energy a root mean square.", "In our tests on 20 superconductors, λ in r²SCAN was typically 1.5 times the value inferred from experiment."], "caution": "Some of these results are doubtful; see the notes after them.", "values": {"resistivity_300K_microohm_cm": 91, "resistivity_by_axis_300K_microohm_cm": {"a": 81, "c": 120}, "resistivity_rise_300K_percent_per_K": 0.35, "resistivity_77K_microohm_cm": 18, "resistivity_of_8nm_wire_along_best_of_three_axes_300K_microohm_cm": 190, "current_weighted_mean_free_path_300K_nm": 9.6, "drude_lifetime_300K_fs": 19, "electronic_thermal_conductivity_by_wiedemann_franz_300K_W_per_m_K": 8.1, "plasma_energy_eV": 1.7, "plasma_energy_by_axis_eV": {"a": 1.8, "c": 1.4}, "root_mean_square_fermi_speed_1e6_m_per_s": 0.41, "states_of_both_spins_at_fermi_level_per_eV_per_atom": 0.21, "electron_phonon_coupling_lambda": 0.2, "transport_electron_phonon_coupling": 0.25, "phonon_energy_below_which_half_of_the_transport_coupling_lies_meV": 11, "phonon_energy_below_which_half_of_the_resistivity_at_77K_lies_meV": 8.7}, "structure": {"cell": {"a": 6.582, "c": 7.273}, "sites": [["Zr", "2a", 0, 0, 0.25], ["Te", "8m", 0.141, 0.3336, 0]], "relaxed_in": "r²SCAN+rVV10", "starting_structure": "a calculated one, made by putting other elements into a structure from the Materials Project or the Crystallography Open Database and relaxing it with the learned potential PET-OMat"}, "ground_state": {"method": "r²SCAN+rVV10", "program": "dft", "energy_above_hull_meV_per_atom": 19, "magnetic_order": "none"}, "notes_on_the_results": {"notes": ["The values aren't for the structure given, but for the one to which it relaxes again in r²SCAN without dispersion forces, where its volume is 3.5% larger.", "In μΩ cm, the resistivity is 1207 times the transport coupling, λ_tr, over the square of the plasma energy in eV, times 0.98 for how fully 300 K excites the phonons, and times 0.86 for the rest: the current favours the states that scatter least, and the bands change within kT of the Fermi level. The rise with temperature and the value at 77 K are by Ziman's formula, which at 77 K lay 10 to 80% above the full Boltzmann equation in our tests.", "The wire is a square one along a, the best of three directions at right angles, whose walls scatter every electron diffusely. Wires in other directions may differ: in our two tests on cubic metals, they gave up to 7% more in NiAl, and about twice as much in ReO₃.", "The mean free path isn't scaled to the converged plasma energy, and its convergence with the mesh for the Fermi surface wasn't checked. With an eighth of the points on the mesh for the Fermi surface, the resistivity comes out within 1%, and the wire's differs by under 1%. The full mesh's density of states is within 3% of the converged one. The phonons' own mesh wasn't refined. At q = (0, 0, 0.5), q = (0.5, 0, 0) and q = (0.5, 0.5, 0.5) in the reciprocal axes of the cell that is given, where a distortion would double the primitive cell, the phonons are merely interpolated, so an instability there could be missed."]}, "run_times": {"this_property": ["r²SCAN single point, 2 runs (10 atoms): 8 s (36 k-points) and 32 s (288 k-points) on 4 vCPUs (Intel Xeon).", "r²SCAN relaxation (10 atoms, 128 k-points, 6 steps): 11 s on 16 vCPUs (Intel Xeon).", "r²SCAN DFPT electron–phonon coupling with its ground state, Boltzmann resistivity and Eliashberg equations (10 atoms, 108 k-points, 4-point q-mesh, 2,048-point fine k- and q-mesh): 25 min on 60 vCPUs (AMD EPYC).", "Together these used 25 vCPU-hours."]}}